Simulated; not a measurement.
{"formula": "ZrSi", "space_group": "Pnma", "property": "Bader charges", "method": {"name": "r²SCAN, with Bader's analysis of the density", "program": "our DFT code", "known_error": "In our tests on over 100 crystals, our DFT code's and VASP's mean charges of an element differed by 0.01 e in the median, and by about 0.3 e at most, in perchlorates, where our DFT code's match a calculation with all the electrons."}, "notes": ["A Bader charge is not an oxidation state: in a salt it's usually smaller, and in an alloy it also counts how the atoms share the space.", "Our own script averages the atoms' charges, and gives any maximum of the density on a bond between two like atoms of a non-metal or metalloid to those atoms.", "Electrons between the atoms, as in an electride, count as an atom's unless the density has a maximum there."], "values": {"mean_charges_e": {"Zr": 1.34, "Si": -1.34}, "mean_basin_volumes_Å3": {"Zr": 15.0, "Si": 20.3}}, "structure": {"cell": {"a": 7.006, "b": 3.793, "c": 5.317}, "sites": [["Zr", "4c", 0.1755, 0.25, 0.125], ["Si", "4c", 0.0427, 0.25, 0.637]], "relaxed_in": "r²SCAN", "starting_structure": "a calculated one from the Materials Project"}, "ground_state": {"method": "r²SCAN", "program": "our DFT code", "energy_above_hull_meV_per_atom": 0, "magnetic_order": "none"}, "run_times": {"this_property": ["Our DFT code, r²SCAN single point with Bader charges (8 atoms, 630 k-points): 19 s on 4 vCPUs (AMD EPYC)."]}}